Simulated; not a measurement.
{"step": "CH2CCHCCH2* → CH2CCHCCH* + H*", "face": "NiSi(010)", "about": "Part of a network of reactions for the thermal atomic layer deposition of NiSi on itself. The slab was cut from the crystal at rev-vdW-DF2's lattice (a = 5.156, b = 3.364, c = 5.600 Å), and is 6.7 Å thick, with its lowest 40% of atoms held and Ni and Si outermost. In rev-vdW-DF2 its surface energy is 16% above that of the lowest face that was tried, (111), at chemical potentials midway between those of the film's equilibria with its two neighbouring solids. In rev-vdW-DF2's tests of this slab with Cl, CO and an adatom, a finer k-mesh than the energies' moved an energy of adsorption by up to 0.01 eV (0.9%), a wider cell (where the site was the same) by 0.05 eV (3.9%), and more held layers by 0.03 eV (2.3%), where the percentages are of those energies' mean size. Large adsorbates in the wide cell also shift the top atoms sideways, by up to 0.5 Å, which those tests don't cover. ", "method": "Plane-wave PAW DFT in our DFT code. rev-vdW-DF2 made the structures and vibrations, from starts that learned potentials proposed, and r²SCAN+rVV10, optB88-vdW and RPBE are single points on those structures. optB88-vdW is close kin to rev-vdW-DF2, so their agreement shows little, and RPBE has no dispersion, so it binds large fragments too weakly. A star marks what is adsorbed. Each fragment is alone in its cell on a clean face, where a film that grows is crowded and rough. Energies are electronic, with no zero-point energy unless they say so. The slab is Ni40Si40, with its lowest 32 atoms held, in a cell of 1.16 nm² by 22.5 Å, with a dipole correction. Its k-mesh is 2×2 shifted for structures and 3×3 shifted for energies, which are extrapolated from a Gaussian smearing of 0.2 eV. Each energy had a search for lower electronic states. rev-vdW-DF2's also tested for a magnet, and the other methods have spin only where it found one. Wavenumbers are with the slab held still, so by the reduced mass the stretch of a bond to one of its atoms is too low, by up to about half where that atom is much the lighter. Reactants and products are each at their lowest found, and apart, from runs that aren't among those timed here. Atoms count as bonded within 1.22 times the sum of their covalent radii plus 0.1 Å, and hollows of different stacking aren't told apart.", "search": "The learned potential PET-MAD began 18 scans and 40 guesses with the bonds half made, and refined the lowest, which it also tried at 24 other places. Another learned potential climbed from 32 copies of the lowest tops. DFT tried 3 of the lowest paths, and a lower one may exist. Moves between sites and conformers are taken to be faster than the step. One calculator jumped between all these structures, which is the likely cause of any warning on its trajectory's energy.", "known_errors": ["Against 15 barriers of small molecules on Ru, Rh, Ir and NiAl, derived from measurements (three are those of functionals that match molecular beams, one of them RPBE), the mean absolute error was 0.41 eV (46% of the mean size) in rev-vdW-DF2, 0.50 (55%) in r²SCAN+rVV10, 0.35 (39%) in optB88-vdW and 0.16 (18%) in RPBE. On average rev-vdW-DF2 put the 7 from the gas 0.56 eV (77%) too low, the 5 splittings on the surface 0.29 eV (31%) too low and the 3 recombinations 0.28 eV (22%) too high. In rev-vdW-DF2, 29 differences between them of over 0.2 eV (0.87 on average) were 58% off, and 86% had the right sign. So rev-vdW-DF2 missed our pass mark (0.2 eV and 25%, with differences under 50% off and 85% right in sign). RPBE met it. Trends between faces are barely tested. No measured case had a halogen, a precursor or a large ligand, or was on Mo or a silicide.", "A random 162 steps were searched again on PET-MAD alone, about three times as hard and from another seed. In rev-vdW-DF2 its top was over 0.1 eV lower (about 14% of a typical barrier) in 24, and that much higher in 11. Only 10 of the lower ones were converged saddles that lead to the products, and those were at most 0.5 eV lower.", "As a test of the program alone, VASP made r²SCAN+rVV10 single points on the same structures for 1099 steps of smaller fragments without spin. Its barriers differed from our DFT code's by a mean 0.004 eV (0.6% of their mean size), and by at most 0.03."], "outcome": "The top is a saddle that was converged on DFT's forces, with a negative curvature along its mode. DFT relaxations from its two sides gave the structures before and after it. Those could stop at 0.05 eV/Å, so either may be a shelf and no true minimum.", "top_above_the_reactants_eV": {"rev-vdW-DF2": 1.28, "r²SCAN+rVV10": 1.29, "optB88-vdW": 1.31, "RPBE": 1.32, "range": "0.04 eV, 3% of their mean size (0.03 eV without RPBE)"}, "reaction_energy_eV": {"rev-vdW-DF2": 0.13, "r²SCAN+rVV10": 0.04, "optB88-vdW": 0.18, "RPBE": 0.19, "range": "0.15 eV, 111% of their mean size (0.14 eV without RPBE)", "signs": "agree"}, "rates": {"about": "By transition-state theory, at kT/h over the highest in free energy of the top and the two sides, with no tunnelling, diffusion or count of equivalent paths. Where two fragments meet, a constant is per site, and is to be multiplied by both coverages. The adsorbate's atoms vibrate harmonically on a rigid slab, with imaginary modes and those under 50 cm⁻¹ raised to that, which understates the entropy of what is loosely bound.", "°C": [200, 300, 400], "forward": {"rev-vdW-DF2_zero_point_change_to_the_top_eV": -0.17, "rev-vdW-DF2_prefactor_over_the_top_at_300_°C_per_s": "8.6e+12", "log10_rate_constant_per_s": {"rev-vdW-DF2": [1.0, 3.1, 4.6], "r²SCAN+rVV10": [0.9, 3.0, 4.5], "optB88-vdW": [0.7, 2.9, 4.4], "RPBE": [0.6, 2.8, 4.4], "range": [0.4, 0.3, 0.2], "range_without_RPBE": [0.3, 0.2, 0.2]}}, "backward": {"rev-vdW-DF2_zero_point_change_to_the_top_eV": -0.05, "rev-vdW-DF2_prefactor_over_the_top_at_300_°C_per_s": "1.7e+13", "log10_rate_constant_per_s": {"rev-vdW-DF2": [1.4, 3.5, 5.0], "r²SCAN+rVV10": [0.3, 2.6, 4.2], "optB88-vdW": [1.6, 3.7, 5.2], "RPBE": [1.7, 3.7, 5.2], "range": [1.4, 1.1, 1.0], "range_without_RPBE": [1.3, 1.1, 1.0]}}}, "in_rev-vdW-DF2": {"apart": {"CH2CCHCCH2*": "C to 1 Si (×2); C to 1 Ni (×2); C to 1 Ni and 1 Si", "CH2CCHCCH*": "C to 2 Si; C to 2 Ni; C to 1 Ni; C to 1 Ni and 1 Si; C to 1 Si", "H*": "H to 1 Si"}, "along_the_path": {"before": {"eV_against_the_top_on_the_structures_mesh": -1.04, "parting_C1–H2_Å": 1.1, "bonded": "C to 1 Si (×2); C to 2 Ni; C to 1 Ni; C to 1 Ni and 1 Si"}, "top": {"eV_against_the_top_on_the_structures_mesh": 0.0, "parting_C1–H2_Å": 1.88, "bonded": "C to 1 Si (×2); H to 1 Si; C to 2 Ni; C to 1 Ni; C to 1 Ni and 1 Si"}, "after": {"eV_against_the_top_on_the_structures_mesh": -0.07, "parting_C1–H2_Å": 2.49, "bonded": "C to 1 Si (×2); H to 1 Si; C to 2 Ni; C to 1 Ni; C to 1 Ni and 1 Si"}}, "at_the_top": {"bonds_to_the_slab_Å": {"C1–Si(s)": [1.9], "H2–Si(s)": [1.54], "C4–Ni(s)": [2.01, 2.06], "C5–Ni(s)": [2.16], "C7–Si(s)": [1.88], "C7–Ni(s)": [2.25], "C8–Si(s)": [1.94]}, "own_bonds_Å": {"C1–C4": 1.42, "C4–C5": 1.44, "C5–C7": 1.41, "C7–C8": 1.49}, "bader_charge_e": -2.67, "bader_charges_e": {"C1": -0.68, "C4": -0.27, "C5": -0.05, "C7": -0.71, "C8": -0.6}, "work_function_eV": {"clean": 5.01, "with_it": 4.47}, "d_band_centre_of_the_bonded_atoms_when_clean_eV": -1.77, "largest_move_of_a_slab_atom_Å": 0.16, "wavenumbers_cm-1": "589i 161 226 249 292 363 407 456 466 538 577 606 657 696 729 866 1005 1023 1057 1076 1114 1217 1266 1370 1385 1770 2924 2972 2992 3018", "structure_Å": "C1 0.00 0.00 1.58; H2 1.29 -1.35 1.34; H3 0.40 0.21 2.58; C4 -1.25 -0.63 1.38; C5 -2.45 -0.11 1.99; H6 -2.35 0.68 2.75; C7 -3.72 -0.34 1.43; C8 -4.89 0.52 1.73; H9 -4.63 1.36 2.40; H10 -5.71 -0.05 2.20; Si(s) 0.04 1.12 0.05; Si(s) 2.05 -1.39 0.00; Ni(s) -2.22 0.28 -0.13; Ni(s) -1.47 -2.15 0.00; Si(s) -3.69 -1.52 -0.03; Si(s) -5.64 1.18 0.06"}}, "run_times": ["a search for a fragment's poses with the learned potential PET-MAD (90 atoms): 509 s on 16 vCPUs (AMD EPYC).", "a search for a step's saddles with the learned potential PET-MAD (90 atoms): 743 s on 16 vCPUs (Intel Xeon).", "rev-vdW-DF2 search for a saddle and its ends in our DFT code, with the learned potential PET-MAD choosing the steps (90 atoms): 755 s on 16 vCPUs (AMD EPYC).", "rev-vdW-DF2 relaxation of a slab in our DFT code (80 atoms): 40 s on 16 vCPUs (Intel Xeon).", "rev-vdW-DF2 single point on a slab in our DFT code, with a search for lower electronic states, 3 runs (80 to 90 atoms): 25 to 304 s each on 16 vCPUs (AMD EPYC, Intel Xeon).", "r²SCAN+rVV10 single point on a slab in our DFT code, with a search for lower electronic states, 2 runs (80 to 90 atoms): 176 to 243 s each on 16 vCPUs (AMD EPYC, Intel Xeon).", "optB88-vdW single point on a slab in our DFT code, with a search for lower electronic states, 2 runs (80 to 90 atoms): 48 to 69 s each on 16 vCPUs (AMD EPYC, Intel Xeon).", "RPBE single point on a slab in our DFT code, with a search for lower electronic states, 2 runs (80 to 90 atoms): 28 to 41 s each on 16 vCPUs (AMD EPYC).", "searches for saddles and their ends with a learned potential, and not DFT (90 atoms): 22 s on one shared H100.", "rev-vdW-DF2 force constants of an adsorbate by finite differences in our DFT code, 2 runs (90 atoms): 668 to 929 s each on 16 vCPUs (Intel Xeon)."]}